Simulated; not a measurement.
{"formula": "Ca2TaVO6", "space_group": "P-1", "property": "magnetic ordering temperature, exchange couplings and magnons", "method": {"name": "r²SCAN+U (U = 1 eV on V) fit to collinear orders' energies, with a classical Monte Carlo", "program": "The DFT code and UppASD 6.0.2", "known_error": "On oxides and fluorides with a U it was mostly too low, and came within a quarter of the measured ordering temperature for 7 of 9 in our first test but only 1 of 11 in a second, where it gave 0.1 to 2 times the measured one, and it was far too high for a ferromagnetic iodide."}, "notes": ["The couplings are from the energies of collinear orders, with the relaxed crystal held. 21 runs were made, in cells of up to 40 atoms. The k-meshes have 48 to 90 points.", "The magnons are from linear spin-wave theory without anisotropy.", "The Curie–Weiss temperature is much rougher than an ordering temperature, and can have the wrong sign where couplings compete.", "A coupling's neighbours are the number of such pairs that an atom of its first site has, on average.", "With the same couplings, quantum spins S would have mean-field and Curie–Weiss temperatures (S + 1)/S times as large as these classical ones.", "With a U the couplings and magnons may still be too strong. Classical spins order too low, which can hide that in the temperature.", "The values leave out spin–orbit coupling.", "The remaining notes are on the crystal's structure and ground state.", "In our tests on oxides, the gap in r²SCAN with a U missed measured ones by 0.5 eV on average, and was about as often too wide as too narrow.", "r²SCAN+U can choose the wrong magnetic order, or give one to a crystal that really has none.", "With a U, an order of the d orbitals can distort a crystal far more than it really does."], "structure": {"cell": {"a": 5.449, "b": 5.453, "c": 5.509, "alpha": 119.53, "beta": 119.31, "gamma": 90.35}, "sites": [["Ca", "2i", 0.2519, 0.7328, 0.4854], ["Ta", "1a", 0, 0, 0], ["V", "1e", 0.5, 0.5, 0], ["O", "2i", 0.1958, 0.6954, 0.0007], ["O", "2i", 0.2561, 0.1543, 0.9116], ["O", "2i", 0.2954, 0.2928, 0.4897]], "relaxed_in": "r²SCAN+U (U = 1 eV on V)", "starting_structure": "a calculated one from the Alexandria database"}, "values": {"neel_temperature_K": 44, "mean_field_temperature_K": 61, "curie_weiss_temperature_K": -70, "model_keeps_the_order": true, "magnon_bandwidth_meV": 18, "fastest_magnon_speed_km_per_s": 9.6, "slowest_magnon_speed_km_per_s": 4.2, "mean_spins_with_what_they_induce_μB": {"V": 2.0}, "chief_couplings": [{"pair": "V–V", "distance_Å": 5.45, "neighbours": 2, "spins": "parallel", "J_meV": 0.22}, {"pair": "V–V", "distance_Å": 5.45, "neighbours": 2, "spins": "parallel", "J_meV": 0.1}, {"pair": "V–V", "distance_Å": 5.51, "neighbours": 2, "spins": "opposed", "J_meV": -2.08}, {"pair": "V–V", "distance_Å": 5.51, "neighbours": 2, "spins": "opposed", "J_meV": -1.72}, {"pair": "V–V", "distance_Å": 5.51, "neighbours": 2, "spins": "opposed", "J_meV": -1.6}, {"pair": "V–V", "distance_Å": 5.54, "neighbours": 2, "spins": "opposed", "J_meV": -3.07}, {"pair": "V–V", "distance_Å": 7.69, "neighbours": 2, "spins": "parallel", "J_meV": -0.53}, {"pair": "V–V", "distance_Å": 7.9, "neighbours": 2, "spins": "parallel", "J_meV": -0.34}]}, "ground_state": {"method": "r²SCAN+U", "program": "dft", "energy_above_hull_meV_per_atom": 17, "magnetic_order": "antiferromagnetic"}, "notes_on_the_results": {"notes": ["They are fitted to E = −Σ J e·e over pairs of unit vectors, so a positive J favours parallel spins. There are 8 couplings, out to 7.9 Å, which take in those of longer bonds. The fit has no separate term for one bond within that reach, at 7.73 Å, so its coupling is either missing or taken in by others. The fit misses the energies by 0.03 meV per spin, where those energies span 17 meV per spin.", "All of one atom's couplings add up to: V +15.8 meV. In such a sum each counts as positive where it favours this order. In the model, parallel spins lie 17 meV per spin above this order, with the structure held.", "In the model this order is stable against every small turn, so no spiral, canting or other order lies lower.", "The remaining notes are on the crystal's structure and ground state.", "The crystal's relaxation began in space group C2/m with 10 atoms in the primitive cell, and didn't keep that symmetry.", "The crystal lies 17 meV per atom above another structure of this formula, one from Alexandria in space group P2_1/c."]}, "run_times": {"this_property": ["r²SCAN+U single point, 21 runs (spin-polarised): from 18 s (20 atoms, 90 k-points) to 83 s (40 atoms, 48 k-points) on 16 vCPUs, summing to 22 min.", "UppASD, classical Heisenberg Monte Carlo temperature scan with the model's ground state and spin waves (2 spins and 16 couplings per cell, supercells of some thousands of spins): 32 s on 16 vCPUs (AMD EPYC).", "Together these used 6.0 vCPU-hours."]}}